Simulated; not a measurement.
{"material": "amorphous Hf₄₄Al₃₀Ta₂₆ oxide", "family": "amorphous high-κ oxides", "design": {"base": "Hf", "second": "Al", "second_percent": 30, "third": "Ta", "third_percent": 26, "fourth": null, "fourth_percent": 0, "nitrogen": 0}, "nominal_atomic_percent": {"Al": 10.07, "Hf": 14.77, "O": 66.44, "Ta": 8.72}, "method": "The learned potential PET-MAD-S 1.6 cooled 6 melts of about 99 atoms (starting temperature 4400 to 4500 K) at 96 to 98 K/ps, with its pressure corrected to DFT's, to 45% of their starting temperature, and then to 300 K in a few ps. r²SCAN+rVV10 then relaxed each glass's atoms and volume at 0 K. Springs kept the hot anions from pairing. So fast a quench leaves more disorder than a real glass has, and the composition may really crystallise or unmix. VASP then calculated the cells in r²SCAN+rVV10 at one k-point, without spin. A cell counts as relaxed if no force is over 0.15 eV/Å. A learned potential proposes how the ions follow a strain or a field, and directions in which it slides are pinned. That can leave one cell's modulus a fifth too high. The moduli are Voigt's averages, an upper bound. Neighbours are counted within 1.32 times the cation's usual distance to its three nearest anions, and their means are over the cations. The mean bond length averages each kind of bond's median. The formation energy is from the elements' crystals and molecules, whose runs had their own cutoff and k-meshes, with no correction. The electrons' responses are plain r²SCAN's. The spectrum is of independent electrons on a finer mesh, with the empty bands raised by HSE06's shift. Tauc's line is fitted where α is 30,000 to 200,000 per cm, and no gap is given where it ends well below the cells' lowest transitions. The index is at 633 nm, from ε∞ in a finite field, with that spectrum's dispersion.", "check_against_measurements": {"summary": "Against measurements on dense films and bulk glasses of oxides and oxynitrides, this method's mean error, and its root-mean-square error in a change, were: density 1% low and 5% (45 cases); Young's modulus 18% low and 21% (29 cases); index 1% high and 3% (34 cases); dielectric constant κ 3% low and 37% (76 cases); Tauc gap 13% low and 23% (31 cases, and 1 with no value). Over amorphous materials of all sorts, they were 1% high and 2% for 50 bond lengths, and 1% high and 13% for 53 coordination numbers. No formation energy or thermal conductivity was compared.", "properties": {"density": {"bar": "met", "least_change_taken_as_resolved": "12%"}, "Young's modulus": {"bar": "missed, with an error in a change of 21% (23% among films), against a bar of 11% and 64% for predicting no change", "least_change_taken_as_resolved": "26%"}, "refractive index": {"bar": "missed, with an error in a change of 4.1% among films, against a bar of 3.5% and 19% for predicting no change", "least_change_taken_as_resolved": "7%"}, "dielectric constant κ": {"bar": "missed, with an error in a change of 37% (45% among films), against a bar of 15% and 90% for predicting no change", "least_change_taken_as_resolved": "57%"}, "Tauc gap": {"bar": "missed, with an error in a change of 23%, against a bar of 9% and 39% for predicting no change", "least_change_taken_as_resolved": "26%"}, "mean bond length": {"bar": "missed, with an error in a change of 2.7% among films, against a bar of 2% and 22% for predicting no change", "least_change_taken_as_resolved": "4%"}, "mean coordination number": {"bar": "missed, with an error in a change of 13% (15% among films), against a bar of 10% and 69% for predicting no change", "least_change_taken_as_resolved": "17%"}}}, "density_g_per_cm3": {"mean": 7.571, "standard_error": 0.079, "cells": 6}, "youngs_modulus_gpa": {"mean": 145.247, "standard_error": 5.989, "cells": 5}, "refractive_index": {"mean": 2.013, "standard_error": 0.012, "cells": 4}, "static_dielectric_constant": {"mean": 15.984, "standard_error": 0.756, "cells": 4}, "tauc_gap_ev": {"mean": 4.823, "standard_error": 0.049, "cells": 4}, "mean_coordination": {"mean": 5.74, "standard_error": 0.054, "cells": 6}, "mean_bond_length_angstrom": {"mean": 2.004, "standard_error": 0.006, "cells": 6}, "formation_energy_ev_per_atom": {"mean": -3.379, "standard_error": 0.007, "cells": 6}, "reuss_lower_bound_on_youngs_modulus_gpa": 130.361, "neighbours": {"Al": {"O": {"number": 4.6, "median_distance_angstrom": 1.809}}, "Hf": {"O": {"number": 6.409, "median_distance_angstrom": 2.107}}, "O": {"Al": {"number": 0.697, "median_distance_angstrom": 1.809}, "Hf": {"number": 1.424, "median_distance_angstrom": 2.107}, "Ta": {"number": 0.778, "median_distance_angstrom": 1.988}}, "Ta": {"O": {"number": 5.923, "median_distance_angstrom": 1.988}}}, "spectrum": {"note": "Near and below the gap it includes the defect states that so fast a quench leaves.", "photon_energy_ev": [3.8, 4.3, 4.8, 5.3, 5.8, 6.3, 6.8, 7.3, 7.8], "epsilon_2": [0.0, 0.0, 0.024, 0.242, 0.834, 1.757, 2.848, 3.667, 4.166]}, "notes_on_the_results": {"remarks": ["Cell 6 gave no elastic constants. They came out unstable, which this method's noise can cause.", "HSE06's highest filled and lowest empty levels at Γ, which may be a defect's, lie 4.92, 4.68, 4.46, 4.61 eV apart in the cells. It puts the six levels on each side of the gap 1.11 eV further apart, on average, than r²SCAN does.", "Tauc's line is fitted to the cells' mean r²SCAN spectrum of independent electrons, raised by that much, where α is 30,000 to 200,000 cm⁻¹. α first reaches 10,000 cm⁻¹ at 5.05 eV and 100,000 cm⁻¹ at 5.85 eV.", "The cells' own indices are 2.026, 2.024, 1.976, 2.026, and those cells' mean density is 7.612 g/cm³."]}, "run_times": ["melt and quench on the learned potential PET-MAD-S 1.6 (with VASP's single points, to correct its pressure), 6 runs (96 to 104 atoms): 3,065 to 10,351 s each on 4 vCPUs (AMD EPYC, Intel Xeon).", "r²SCAN+rVV10 relaxation in VASP, 6 runs (96 to 104 atoms): 312 to 740 s each on 16 vCPUs (AMD EPYC, Intel Xeon).", "r²SCAN response to a field in VASP, 4 runs (96 to 104 atoms): 1,265 to 1,952 s each on 16 vCPUs (AMD EPYC).", "r²SCAN+rVV10 force constants in VASP, 4 runs (96 to 104 atoms): 544 to 1,479 s each on 16 vCPUs (AMD EPYC).", "r²SCAN+rVV10 elastic constants in VASP, 5 runs (96 to 104 atoms): 825 to 1,589 s each on 16 vCPUs (AMD EPYC, Intel Xeon).", "HSE06 levels in VASP, 4 runs (96 to 104 atoms): 156 to 226 s each on 16 vCPUs (AMD EPYC, Intel Xeon).", "r²SCAN optical spectrum in VASP, 4 runs (96 to 104 atoms): 437 to 869 s each on 16 vCPUs (AMD EPYC).", "r²SCAN+rVV10 elastic constants in VASP, with no result: 1,904 s on 16 vCPUs (AMD EPYC)."]}